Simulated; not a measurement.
{"material": "amorphous SiO₂/largely crystalline HfO₂ with an oxide layer of 50% Mg and 50% Nb", "family": "dipole layers between amorphous silica and largely crystalline hafnia", "design": {"dopant": "Nb", "codopant": "Mg", "share": 50}, "added_cations_1e14_per_cm2": {"Mg": 3.63, "Nb": 3.63}, "method": "Learned potentials made this structure. NEP89 quenched the two films, and PET-MAD relaxed them, and then, with every mass set to 25 u, melted the middle of the stack at 5000 K, held it at 3200 K for 4.5 ps, cooled it to 1400 K in 9 ps and then to 100 K, and relaxed it. r²SCAN at 500 eV (PAW, Γ point, dipole correction) then relaxed it for up to 12 steps, towards 0.12 eV/Å. Atoms tagged 0 stayed where the potentials put them, and those tagged 2 moved as one body. The undoped stacks' and crystalline oxides' values were calculated beforehand in the DFT code, with the same PAW files. A threshold shift is the vacuum step of a blank, which is the same stack with a layer of HfO₂, less this stack's.", "check_against_measurements": "This method missed its check: for six elements, differences between mean shifts were 0.32 V off, where 0.25 was allowed and predicting no change gives 0.44. That supports a large change's direction, and not its size. The other quantities are unchecked. No measured shift was compared for Nb.", "limits": "There is no silicon channel, gate metal or fixed charge, and the layer was put at the interface by hand. The potentials have no explicit long-range electrostatics. PET-MAD's energies favour large dipoles more than r²SCAN's do, so it probably exaggerates differences between layers. The slab's free faces can set its gap. The melt's height is fixed by an assumed volume for each oxide, which the added thickness mostly repeats.", "note": "This is one small glass. Its step scatters from glass to glass by 0.6 to 1.2 V, depending on the layer, so only the mean of many is a prediction. A state's shares are as the DFT code divides it among the atoms, and another division would give other shares.", "zero_of_the_shifts": "The blank only adds HfO₂ to HfO₂, which should shift nothing, yet its vacuum step lies 0.26 ± 0.05 V from that of the stack with no layer, for an unknown cause. So the zero of these shifts is unsure by about that much, and those from the blank were mostly more negative than the measured ones. This layer's mean shift is negative from the blank and positive from the stack with no layer, so the calculation doesn't show which way it moves a threshold.", "threshold_shift_of_all_cells_V": {"mean": -0.062, "standard_error": 0.082, "cells": 128, "mean_from_the_stack_with_no_layer": 0.203}, "r2SCAN": {"vacuum_step_hafnia_less_silica_eV": -0.829, "slab_gap_eV": 3.403, "highest_filled_state_shares": {"Si": 0.01, "O": 0.94, "Hf": 0.04, "Nb": 0.01, "Mg": 0.0}, "lowest_empty_state_shares": {"Si": 0.0, "O": 0.32, "Hf": 0.03, "Nb": 0.65, "Mg": 0.0}, "threshold_shift_V": -0.711, "largest_force_left_eV_per_angstrom": 0.076, "dopants": {"Mg": {"effective_coordination_number": 3.86, "oxygen_bond_angstrom": 2.004, "share_of_its_oxygens_on_Si": 0.58, "share_of_its_oxygens_on_Hf": 0.33}, "Nb": {"effective_coordination_number": 4.51, "oxygen_bond_angstrom": 1.902, "share_of_its_oxygens_on_Si": 0.06, "share_of_its_oxygens_on_Hf": 0.72}}, "Si_O_Si_bridges": 43, "oxygens_on_one_Si": 10, "O_O_bonds": 0}, "structure_from_the_learned_potentials": {"cell_angstrom": [10.5, 10.5, 29.0], "elements": "Si O Si O O O O Si Si Si O Si Si O O O O O Si O O O Si Si O O Si O O Si Si O Si O O O O O Si O O Si O O O O O Si Si O O O O Si Si O O O O O O Si Si O O O O Si O Si O O O Hf Hf O Hf Hf O Hf Hf O O O O O O O O O Hf Hf Hf O O O O O O O Hf Hf Hf Hf O O O O Hf O O O Hf O O Hf O O O O O Hf O O O O O Hf O O O O Hf O Hf Hf Hf Hf O O O O O Hf O O Nb O O Mg O O O Nb Mg O Mg Mg Nb O O O O Nb O O", "tags": "1111100100001101100111010101011000010011100001010010110000011100101110112221112112112111112221111212111212121111121222121121221211121111121112211111111111111111111111", "positions_angstrom": [[6.022, 6.809, 9.259], [1.769, 0.82, 10.013], [0.931, 3.834, 10.491], [4.734, 3.644, 12.366], [9.4, 10.43, 10.171], [4.228, 0.771, 5.957], [3.615, 0.023, 8.311], [9.904, 6.192, 9.988], [8.544, 1.323, 6.072], [1.654, 8.799, 6.577], [7.317, 7.693, 6.054], [6.32, 3.353, 6.109], [7.841, 7.627, 11.571], [8.667, 5.165, 10.102], [10.498, 6.438, 8.498], [6.682, 7.653, 10.429], [9.35, 7.432, 10.859], [3.289, 8.769, 6.408], [4.272, 9.977, 6.926], [7.882, 9.158, 12.069], [1.437, 1.114, 12.759], [7.366, 6.447, 12.587], [1.027, 1.058, 5.788], [6.462, 2.1, 9.07], [3.034, 5.487, 7.974], [7.721, 2.956, 9.571], [7.544, 6.204, 6.696], [1.607, 5.198, 13.539], [8.376, 9.32, 7.937], [4.993, 2.218, 11.65], [8.563, 3.666, 10.687], [3.107, 3.1, 7.083], [0.102, 6.146, 6.918], [7.594, 2.522, 5.524], [7.888, 10.376, 5.657], [8.734, 1.17, 12.371], [9.104, 5.886, 6.389], [1.35, 9.315, 8.118], [2.224, 1.473, 11.449], [10.053, 3.053, 10.784], [0.594, 5.425, 10.869], [2.081, 4.222, 7.618], [1.308, 1.248, 7.394], [0.946, 4.78, 6.611], [2.177, 1.953, 5.01], [2.107, 3.142, 11.331], [8.712, 1.345, 7.717], [7.6, 2.149, 12.949], [7.343, 9.203, 6.657], [6.665, 4.953, 6.116], [9.854, 1.147, 14.943], [1.139, 9.95, 5.53], [6.971, 0.566, 9.262], [3.68, 6.281, 9.26], [8.544, 0.18, 8.841], [5.803, 9.532, 7.049], [6.145, 2.661, 7.587], [0.892, 7.412, 6.268], [7.179, 6.339, 8.275], [7.787, 3.614, 12.122], [1.296, 3.738, 8.939], [9.124, 10.203, 11.808], [2.012, 0.276, 8.505], [4.918, 3.121, 5.272], [2.8, 6.696, 10.479], [10.025, 1.533, 5.428], [5.231, 2.428, 10.051], [0.575, 4.847, 14.754], [5.148, 5.556, 9.95], [3.613, 2.255, 5.783], [4.676, 7.439, 8.593], [6.232, 1.503, 12.387], [2.108, 9.635, 22.141], [9.114, 7.963, 23.272], [0.374, 5.527, 21.663], [7.4, 6.296, 19.644], [9.107, 2.622, 21.073], [7.325, 5.647, 17.356], [9.123, 4.537, 22.169], [3.797, 5.536, 17.783], [5.705, 7.768, 19.505], [7.364, 6.718, 23.4], [2.057, 6.926, 18.067], [7.399, 1.067, 20.898], [5.612, 1.571, 22.846], [9.261, 7.141, 17.794], [7.325, 9.05, 19.566], [10.478, 8.856, 15.413], [2.139, 4.322, 17.779], [5.672, 1.587, 19.248], [3.855, 0.236, 22.679], [7.356, 0.235, 22.69], [5.611, 7.972, 23.265], [4.081, 8.99, 19.673], [3.881, 3.61, 20.618], [9.128, 9.808, 17.848], [2.138, 1.826, 19.005], [3.866, 9.158, 23.982], [7.577, 2.48, 14.503], [9.114, 1.567, 22.862], [0.421, 0.552, 18.833], [9.125, 2.678, 15.95], [3.86, 0.535, 18.869], [3.874, 5.53, 21.662], [5.49, 4.348, 17.776], [2.113, 1.571, 22.844], [0.143, 6.204, 19.738], [2.103, 7.064, 21.465], [5.632, 2.964, 16.209], [3.772, 1.064, 20.855], [5.696, 6.966, 17.684], [7.635, 9.659, 15.517], [2.116, 2.64, 21.035], [5.624, 4.544, 22.159], [9.127, 1.6, 19.244], [0.353, 0.233, 22.689], [5.605, 7.063, 21.459], [3.864, 6.716, 23.402], [4.284, 6.107, 13.185], [0.36, 9.153, 23.99], [2.138, 9.899, 18.382], [7.42, 0.652, 18.787], [7.354, 9.156, 23.99], [0.317, 1.897, 17.257], [2.123, 4.541, 22.16], [0.364, 6.712, 23.408], [7.376, 3.614, 20.624], [7.379, 5.528, 21.661], [0.36, 3.605, 20.606], [1.085, 3.434, 15.408], [4.008, 6.251, 19.694], [5.613, 9.636, 22.13], [0.705, 0.004, 14.233], [0.279, 9.002, 19.809], [0.426, 5.498, 17.81], [9.099, 7.934, 19.628], [5.634, 2.627, 21.054], [2.11, 7.967, 23.27], [6.824, 4.597, 15.688], [3.545, 6.372, 15.95], [0.48, 1.058, 20.856], [9.117, 7.06, 21.464], [9.108, 9.631, 22.144], [2.165, 8.153, 19.554], [3.774, 1.175, 11.745], [10.335, 9.595, 12.632], [5.832, 10.026, 15.791], [2.194, 8.027, 13.588], [5.394, 1.12, 15.159], [1.832, 6.615, 12.136], [9.137, 4.449, 17.391], [9.523, 4.41, 14.461], [7.944, 6.949, 15.763], [8.99, 8.537, 16.339], [3.349, 4.177, 13.682], [0.556, 6.004, 15.88], [5.632, 5.357, 11.941], [7.935, 5.556, 14.305], [3.667, 7.346, 14.412], [3.992, 1.86, 17.294], [7.46, 1.895, 17.056], [2.137, 0.86, 15.563], [5.571, 10.051, 17.638], [2.203, 2.356, 16.639], [4.862, 8.764, 14.771], [3.82, 3.501, 15.46]]}, "structure_after_r2SCAN": {"cell_angstrom": [10.5, 10.5, 29.0], "elements": "Si O Si O O O O Si Si Si O Si Si O O O O O Si O O O Si Si O O Si O O Si Si O Si O O O O O Si O O Si O O O O O Si Si O O O O Si Si O O O O O O Si Si O O O O Si O Si O O O Hf Hf O Hf Hf O Hf Hf O O O O O O O O O Hf Hf Hf O O O O O O O Hf Hf Hf Hf O O O O Hf O O O Hf O O Hf O O O O O Hf O O O O O Hf O O O O Hf O Hf Hf Hf Hf O O O O O Hf O O Nb O O Mg O O O Nb Mg O Mg Mg Nb O O O O Nb O O", "tags": "1111100100001101100111010101011000010011100001010010110000011100101110112221112112112111112221111212111212121111121222121121221211121111121112211111111111111111111111", "positions_angstrom": [[6.035, 6.857, 9.25], [1.788, 0.85, 9.994], [0.981, 3.88, 10.483], [4.841, 3.635, 12.381], [9.453, 10.44, 10.129], [4.228, 0.771, 5.957], [3.615, 0.023, 8.311], [9.939, 6.218, 9.988], [8.544, 1.323, 6.072], [1.654, 8.799, 6.577], [7.317, 7.693, 6.054], [6.32, 3.353, 6.109], [7.896, 7.682, 11.518], [8.705, 5.194, 10.111], [10.498, 6.438, 8.498], [6.722, 7.732, 10.386], [9.394, 7.489, 10.802], [3.289, 8.769, 6.408], [4.272, 9.977, 6.926], [7.978, 9.195, 12.058], [1.509, 1.22, 12.692], [7.47, 6.467, 12.503], [1.027, 1.058, 5.788], [6.524, 2.133, 9.064], [3.034, 5.487, 7.974], [7.821, 2.978, 9.498], [7.544, 6.204, 6.696], [1.772, 5.26, 13.391], [8.376, 9.32, 7.937], [5.075, 2.223, 11.64], [8.625, 3.681, 10.649], [3.107, 3.1, 7.083], [0.102, 6.146, 6.918], [7.594, 2.522, 5.524], [7.888, 10.376, 5.657], [8.836, 1.194, 12.315], [9.104, 5.886, 6.389], [1.35, 9.315, 8.118], [2.304, 1.541, 11.384], [10.115, 3.097, 10.811], [0.639, 5.467, 10.858], [2.081, 4.222, 7.618], [1.308, 1.248, 7.394], [0.946, 4.78, 6.611], [2.177, 1.953, 5.01], [2.217, 3.201, 11.234], [8.712, 1.345, 7.717], [7.686, 2.15, 12.888], [7.343, 9.203, 6.657], [6.665, 4.953, 6.116], [10.044, 1.133, 14.857], [1.139, 9.95, 5.53], [6.992, 0.59, 9.29], [3.702, 6.32, 9.22], [8.544, 0.18, 8.841], [5.803, 9.532, 7.049], [6.145, 2.661, 7.587], [0.892, 7.412, 6.268], [7.179, 6.339, 8.275], [7.801, 3.62, 12.053], [1.268, 3.75, 8.917], [9.235, 10.223, 11.771], [2.012, 0.276, 8.505], [4.918, 3.121, 5.272], [2.794, 6.809, 10.382], [10.025, 1.533, 5.428], [5.324, 2.513, 10.057], [0.765, 4.867, 14.607], [5.16, 5.613, 9.948], [3.613, 2.255, 5.783], [4.705, 7.46, 8.54], [6.322, 1.482, 12.342], [2.383, 9.64, 21.936], [9.389, 7.969, 23.067], [0.65, 5.532, 21.458], [7.655, 6.308, 19.432], [9.387, 2.635, 20.879], [7.552, 5.672, 17.209], [9.399, 4.543, 21.964], [4.048, 5.559, 17.561], [5.953, 7.776, 19.309], [7.64, 6.724, 23.195], [2.318, 6.947, 17.87], [7.673, 1.09, 20.705], [5.887, 1.577, 22.641], [9.541, 7.174, 17.625], [7.574, 9.06, 19.384], [10.758, 8.849, 15.276], [2.388, 4.356, 17.628], [5.936, 1.59, 19.069], [4.13, 0.241, 22.474], [7.631, 0.241, 22.485], [5.887, 7.977, 23.06], [4.343, 9.003, 19.477], [4.155, 3.619, 20.426], [9.397, 9.815, 17.688], [2.404, 1.844, 18.781], [4.142, 9.163, 23.777], [7.743, 2.509, 14.43], [9.39, 1.573, 22.657], [0.673, 0.566, 18.646], [9.363, 2.705, 15.833], [4.127, 0.533, 18.677], [4.15, 5.536, 21.457], [5.761, 4.376, 17.649], [2.389, 1.577, 22.639], [0.418, 6.237, 19.548], [2.378, 7.07, 21.26], [5.885, 2.993, 16.078], [4.024, 1.072, 20.652], [5.936, 6.996, 17.479], [7.904, 9.688, 15.34], [2.395, 2.651, 20.837], [5.9, 4.549, 21.954], [9.387, 1.613, 19.054], [0.629, 0.239, 22.484], [5.88, 7.069, 21.254], [4.139, 6.722, 23.198], [4.453, 6.168, 13.038], [0.635, 9.159, 23.785], [2.392, 9.915, 18.198], [7.679, 0.66, 18.619], [7.629, 9.162, 23.785], [0.56, 1.962, 17.114], [2.399, 4.547, 21.955], [0.64, 6.718, 23.204], [7.654, 3.629, 20.424], [7.655, 5.533, 21.456], [0.637, 3.624, 20.396], [1.332, 3.483, 15.261], [4.27, 6.265, 19.484], [5.889, 9.642, 21.925], [0.916, 0.03, 14.148], [0.548, 9.021, 19.639], [0.676, 5.518, 17.639], [9.366, 7.97, 19.445], [5.912, 2.642, 20.861], [2.386, 7.972, 23.065], [7.015, 4.66, 15.527], [3.741, 6.43, 15.744], [0.753, 1.08, 20.655], [9.392, 7.066, 21.259], [9.383, 9.636, 21.939], [2.425, 8.163, 19.36], [3.847, 1.189, 11.667], [10.482, 9.623, 12.542], [6.097, 10.072, 15.598], [2.386, 8.138, 13.453], [5.603, 1.166, 15.005], [1.901, 6.736, 12.062], [9.377, 4.468, 17.227], [9.723, 4.409, 14.305], [8.199, 6.977, 15.617], [9.247, 8.552, 16.17], [3.531, 4.319, 13.674], [0.744, 6.035, 15.717], [5.795, 5.304, 11.892], [8.143, 5.584, 14.18], [3.879, 7.443, 14.238], [4.261, 1.884, 17.129], [7.702, 1.924, 16.918], [2.362, 0.913, 15.423], [5.83, 10.069, 17.44], [2.458, 2.404, 16.52], [5.118, 8.819, 14.588], [4.049, 3.619, 15.419]]}, "run_times": ["melt and quench of 2 cells with the learned potential PET-MAD, 64 runs (166 atoms): 3,460 to 5,289 s each on 4 vCPUs (AMD EPYC).", "r²SCAN relaxation, 128 runs (166 atoms): 103 to 1,461 s each on 16 vCPUs (AMD EPYC, Intel Xeon).", "HSE06 single point, 4 runs (166 atoms): 423 to 511 s each on 16 vCPUs (AMD EPYC)."]}